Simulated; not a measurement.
{"formula": "Sc2O3", "space_group": "Pnma", "property": "spin–orbit splittings at the band edges", "method": {"name": "r²SCAN with spin–orbit coupling", "program": "dft", "known_error": "In our tests on 11 semiconductors with no atom heavier than tellurium, r²SCAN's split-off energies were typically 5% under the measured ones (in Carrier and Wei, arXiv:cond-mat/0403409), while its gaps are usually too narrow, and its spin splittings have had only one test against measurement (Sakano et al., arXiv:1205.3005)."}, "notes": ["The bands, and so the gap, were made self-consistent with spin–orbit coupling, with no atom moved.", "The crystal has an inversion, which with time reversal keeps every level twofold, so no band's spins are split.", "The remaining notes are on the crystal's structure and ground state.", "The gap in r²SCAN is typically 20 to 30% too narrow, by our tests."], "caution": "The crystal's structure or ground state is in some doubt; see the notes after the results.", "values": {"r²SCAN_gap_without_the_coupling_eV": 2.89, "r²SCAN_gap_with_the_coupling_eV": 2.88, "valence_top_at": "Γ", "conduction_bottom_at": "Γ", "valence_spin_splitting_meV": 0, "valence_spin_splitting_coefficient_α_eV_Å": 0, "conduction_spin_splitting_meV": 0, "conduction_spin_splitting_coefficient_α_eV_Å": 0}, "measured": ["Measured on Sc2O3 (Ia-3): band gap 6.3 eV.", "Measured on Sc2O3 (Ia-3): band gap 6.0 eV (approximate).", "Measured on Sc2O3 (Ia-3): optical gap 5.65 eV (polycrystal, Tauc analysis of the UV absorption edge)."], "structure": {"cell": {"a": 5.614, "b": 3.049, "c": 12.066}, "sites": [["Sc", "4c", 0.178, 0.25, 0.1985], ["Sc", "4c", 0.2605, 0.25, 0.951], ["O", "4c", 0.0259, 0.25, 0.3948], ["O", "4c", 0.1354, 0.25, 0.7797], ["O", "4c", 0.3648, 0.25, 0.5647]], "relaxed_in": "r²SCAN", "starting_structure": "a calculated one from the Materials Cloud three-dimensional crystals database, as copied in the data set Massive Atomic Diversity"}, "ground_state": {"method": "r²SCAN", "program": "dft", "energy_above_hull_meV_per_atom": 151, "magnetic_order": "none"}, "notes_on_the_results": {"notes": ["Without the coupling, neither edge is a threefold level that lies clear of the other bands, so no split-off energy is given.", "The remaining notes are on the crystal's structure and ground state.", "The crystal lies 151 meV per atom above another structure of this formula, a measured one (COD 4501808) in space group Ia-3."]}, "run_times": {"this_property": ["r²SCAN+SOC single point with band energies (20 atoms, 40 k-points, with a search for the band edges): 5.3 min on 16 vCPUs (AMD EPYC)."]}}